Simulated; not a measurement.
{"formula": "Cs3Bi2Br6Cl3", "space_group": "P-3m1", "property": "refractive index and optical absorption", "method": {"name": "r²SCAN+rVV10 by independent particles, moved to HSE06's gap, without excitons, local fields, phonons or spin–orbit coupling", "program": "dft", "known_error": "In our tests on 54 crystals with direct gaps over 1.2 eV, it missed the refractive index measured below the gap by 3% on average, while Abbe numbers were about a quarter too high, and absorption near the edge was often only half the measured."}, "notes": ["If p, d or f levels of Bi form a band edge, spin–orbit coupling mixes them, which can shrink the spread between polarisations.", "The onsets share the error of HSE06's gap. In our tests on 56 compounds of Tl, Pb or Bi, HSE06 without spin–orbit coupling missed the measured gap by 0.5 eV on average, and was usually too wide.", "The remaining notes are on the crystal's structure and ground state.", "Without spin–orbit coupling, the gap in r²SCAN+rVV10 of a compound of Pb, Bi or Po can be far wider than the real one, as it is in PbTe and Bi₂Te₃.", "With spin–orbit coupling a gap in r²SCAN+rVV10 is usually too narrow, so it needn't be nearer the real one than the gap without."], "caution": "Some of these results are doubtful; see the notes after them.", "structure": {"cell": {"a": 7.783, "c": 9.575}, "sites": [["Cs", "1a", 0, 0, 0], ["Cs", "2d", "1/3", "2/3", 0.3312], ["Bi", "2d", "1/3", "2/3", 0.8184], ["Br", "6i", 0.1632, 0.8368, 0.664], ["Cl", "3e", 0.5, 0, 0]], "relaxed_in": "r²SCAN+rVV10", "starting_structure": "a calculated one, made by putting other elements into a structure from the Materials Project or the Crystallography Open Database and relaxing it with the learned potential PET-OMat"}, "values": {"refractive_index_at_long_wavelengths": 2.01, "electronic_permittivity": 4.05, "refractive_index_at_589_nm": 2.11, "refractive_index_at_589_nm_by_polarisation": {"across c": 2.12, "along c": 2.1}, "birefringence_at_long_wavelengths": 0.018, "birefringence_at_589_nm": 0.02, "abbe_number": 13, "onset_of_direct_absorption_at_1_per_μm_eV": 3.39, "onset_above_band_gap_eV": 0.07, "onset_of_direct_absorption_at_10_per_μm_eV": 3.77, "direct_absorption_at_589_nm_per_μm": 0, "efficiency_of_an_ideal_solar_cell_0.5_μm_thick_by_direct_absorption_percent": 1.7}, "ground_state": {"method": "r²SCAN+rVV10", "program": "dft", "energy_above_hull_meV_per_atom": 0, "magnetic_order": "none"}, "notes_on_the_results": {"notes": ["Every transition is moved up by 0.41 eV, which makes the least direct gap 3.34 eV, as in HSE06. That is also its band gap, to within 0.02 eV.", "The transition across r²SCAN+rVV10's least direct gap, at Γ, is allowed: its Kane energy 2|p|²/m is 2.03 eV, as a mean over polarisations (0.00 across c and 6.1 along c).", "Some polarisation reaches 1 per μm at 3.34 eV, and at 3.64 eV all of them do, a spread of 0.30 eV. By axis, it is first reached at 3.64 eV across c and 3.34 eV along c.", "Up to 10 eV, the mean ε₂, smoothed by 0.1 eV, has peaks of 5.5 at 4.5 eV, 4.9 at 5.5 eV and 4.1 at 8.4 eV.", "Spin–orbit coupling, which is left out, narrows the least direct gap by 0.77 eV, and may move the onsets by as much. The Abbe number would be lower, with the edge so near to blue light. A solar cell's efficiency could be far from this one."]}, "run_times": {"this_property": ["HSE06 single point with band energies (14 atoms, 18 k-points, bands at 4 k-points): 19 s on 16 vCPUs (AMD EPYC).", "r²SCAN+rVV10 single point with independent-particle optics (14 atoms, 36 k-points, 146 bands, k·p interpolation between the k-points): 61 s on 4 vCPUs (Intel Xeon).", "r²SCAN+rVV10 single point with independent-particle optics (14 atoms, 36 k-points, 1 k-point for the optics, 35 empty bands): 30 s on 4 vCPUs (Intel Xeon).", "Together these used 11 vCPU-minutes."]}}